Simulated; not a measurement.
{"formula": "Li", "space_group": "Fm-3m", "property": "Bader charges", "method": {"name": "r²SCAN, with Bader's analysis of the density", "program": "our DFT code", "known_error": "In our tests on over 100 crystals, our DFT code's and VASP's mean charges of an element differed by 0.01 e in the median, and by about 0.3 e at most, in perchlorates, where our DFT code's match a calculation with all the electrons."}, "notes": ["A Bader charge is not an oxidation state: in a salt it's usually smaller, and in an alloy it also counts how the atoms share the space.", "Our own script averages the atoms' charges, and gives any maximum of the density on a bond between two like atoms of a non-metal or metalloid to those atoms.", "Electrons between the atoms, as in an electride, count as an atom's unless the density has a maximum there."], "structure": {"cell": {"a": 4.379}, "sites": [["Li", "4a", 0, 0, 0]], "relaxed_in": "r²SCAN", "starting_structure": "a measured one from the Crystallography Open Database"}, "values": {"mean_charges_e": {"Li": 0.83}, "mean_basin_volumes_Å3": {"Li": 5.0}, "electrons_outside_the_atoms_per_formula_unit": 0.83}, "ground_state": {"method": "r²SCAN", "program": "our DFT code", "energy_above_hull_meV_per_atom": 0, "magnetic_order": "none"}, "notes_on_the_results": {"notes": ["The density has maxima away from the nuclei, whose 0.83 electrons per formula unit belong to no atom.", "The basins leave out 76% of the cell, where the density is under 0.001 electrons per bohr³ or belongs to no atom."]}, "run_times": {"this_property": ["Our DFT code, r²SCAN single point with Bader charges (1 atom, 21×21×21 k-mesh): 2 s on 4 vCPUs (AMD EPYC)."]}}